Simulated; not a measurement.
{"formula": "Hf2Cu7", "space_group": "C2/m", "property": "optical response and colour of a metal", "method": {"name": "r²SCAN", "program": "dft", "known_error": "In our tests on 21 metals, its reflectance near 633 nm missed the measured one by 4 percentage points in the median, but by 19 to 28 in copper, TiN and AuAl₂, and in an earlier test by 38 in VN."}, "notes": ["The spectrum is that of independent particles, without local fields or spin–orbit coupling. The free electrons' damping isn't calculated, but taken as 0.1 eV. The transitions between bands are smeared by 0.1 eV, and their lifetimes, which would smooth peaks and dips, are left out.", "A reflectance is a flat surface's at normal incidence, and the colour is that of its mirror reflection in daylight. They and ε are means over polarisations. The film is free-standing and has that mean ε, and the sunlight is AM1.5G. The sphere is far smaller than the wavelength, and a value for a range is a mean over photon energy.", "r²SCAN puts the filled d bands of Cu too high, so any transitions from them begin too low, in a true metal by some tenths of an eV.", "The lowest plasmon is taken as the first energy at which ε₁ rises through zero with an ε₂ under 2, or under 5 if that zero is sharp. The strongest peak of energy loss can lie far higher. Over 8 eV ε₁ often grazes zero, so the plasmon can be many eV wide, and another zero could have counted. Its energy hasn't been tested against measurement."], "values": {"unscreened_plasma_energy_of_free_electrons_eV": 3.73, "least_unscreened_plasma_energy_over_polarisations_eV": 3.2, "polarisation_of_plasmon_and_onset": "in the direction in which the crystal conducts best", "lowest_plasmon_eV": 14.83, "interband_onset_eV": null, "reflectance_percent": {"450 nm": 53, "550 nm": 57, "633 nm": 62, "650 nm": 62}, "permittivity_at_633_nm": {"ε1": -7.1, "ε2": 20}, "interband_ε2": {"0.5 eV": 86, "0.75 eV": 51, "1 eV": 39, "1.25 eV": 38, "1.5 eV": 33, "2 eV": 19, "3 eV": 13, "5 eV": 6.9}, "plasmonic_quality_−ε1/ε2_at_633_nm": 0.36, "colour_CIELAB": {"L*": 81, "a*": 2, "b*": 5, "C*": 5}, "sunlight_absorbed_by_an_opaque_piece_percent": 37, "daylight_through_a_10_nm_film_percent": 26, "width_of_hyperbolic_range_eV": 0.0, "absorption_of_a_small_sphere_in_water_um2_per_um3": {"400 to 700 nm": 17, "700 to 1350 nm": 4.4}, "mean_interband_ε2_from_800_to_2500_nm": 46}, "structure": {"cell": {"a": 4.736, "b": 8.302, "c": 6.462, "beta": 106.84}, "sites": [["Hf", "4i", 0.3929, 0, 0.7342], ["Cu", "2a", 0, 0, 0], ["Cu", "4e", 0.25, 0.25, 0], ["Cu", "8j", 0.1372, 0.1618, 0.3493]], "relaxed_in": "r²SCAN", "starting_structure": "a guess, made by putting other elements into another crystal's structure, and relaxing or resizing it with learned potentials"}, "ground_state": {"method": "r²SCAN", "program": "dft", "energy_above_hull_meV_per_atom": 0, "magnetic_order": "none"}, "notes_on_the_results": {"notes": ["The free electrons' plasma energy is 3.73 eV (4.2 at 24° from a, 3.7 along b and 3.2 at 41° from c). The plasmon is given for light polarised in the direction in which the crystal conducts best. That polarisation's ε₁ first rises through zero at 1.19 eV, but with an ε₂ of 34 that is too damped to count as a plasmon. The lowest zero that is sharp, or has little loss, is the plasmon at 14.83 eV.", "For light polarised in the direction in which the crystal conducts best, the ε₂ of the transitions between bands is already over 1 at 0.3 eV, the lowest energy that is looked at, so no onset is given. A clear window, in which it stays under 1 just above the plasmon, is looked for only where the plasmon lies under 5 eV.", "At 633 nm, by axis, ε is −15 + 20i at 40° from c, −5.2 + 19i at 23° from a and −1.4 + 22i along b. Depending on the polarisation, the reflectance runs from 56 to 70%, a contrast of 14 points.", "The absorption of a small sphere of it in water has no strong, clear peak between 0.5 and 5 eV, but rises to 68 μm² per μm³ by 5 eV. The sphere's plasmon needs ε₁ near −3.5 and a small ε₂.", "From 3.55 eV to 4.32 eV, ε₁ is negative for one polarisation and positive for another, and that is the widest of several such stretches. But to count as hyperbolic it has to be larger in size than ε₂ in both, and no such range is 0.05 eV wide. Within that stretch it comes nearest at 3.84 eV, where ε is −1.8 + 9.8i along b and 0.79 + 8.4i at 31° from c."]}, "run_times": {"this_property": ["r²SCAN single point with independent-particle optics (9 atoms, 567 k-points, 143 bands, k·p interpolation between the k-points): 58 s on 16 vCPUs (AMD EPYC)."]}}